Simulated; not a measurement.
{"formula": "Pd2TiSn", "space_group": "Fm-3m", "property": "relaxed structure and ground state", "method": {"name": "r²SCAN+rVV10", "program": "dft", "spin_orbit_shift_from": {"band gap": "r²SCAN+rVV10+SOC", "formation energy": "r²SCAN+rVV10+SOC"}, "in_general": "The crystal is relaxed with density functional theory in a plane-wave PAW code, using r²SCAN+rVV10, with spin. That is r²SCAN, a meta-GGA functional, with the nonlocal rVV10 term for dispersion forces. DFT starts from a learned potential's guess (PET-MAD or PET-OMat) where that lies near the starting structure, and from the starting structure too where the guess goes far. A few collinear magnetic orders are tried wherever a moment survives, and the relaxation keeps the starting symmetry unless such an order lowers it. All this is at 0 K, for perfectly ordered crystals, without zero-point energy, spin–orbit coupling or a Hubbard U."}, "structure": {"cell": {"a": 6.394}, "sites": [["Pd", "8c", 0.25, 0.25, 0.25], ["Ti", "4a", 0, 0, 0], ["Sn", "4b", 0.5, 0.5, 0.5]], "relaxed_in": "r²SCAN+rVV10", "starting_structure": "a calculated one from the Materials Cloud three-dimensional crystals database, as copied in the data set Massive Atomic Diversity", "before_relaxation": {"space_group": "Fm-3m", "cell": {"a": 6.374}, "sites": [["Pd", "8c", 0.25, 0.25, 0.25], ["Ti", "4a", 0, 0, 0], ["Sn", "4b", 0.5, 0.5, 0.5]]}}, "values": {"volume_Å3_per_atom": 16.34, "density_g_per_cm3": 9.64, "formation_energy_eV_per_atom": -0.632, "cohesive_energy_eV_per_atom": 4.95, "band_gap_eV": 0.0, "formation_energy_with_spin_orbit_eV_per_atom": -0.628, "band_gap_with_spin_orbit_eV": 0.0, "magnetic_order": "none"}, "notes_on_the_results": {"notes": ["Relaxed Pd₂TiSn: space group Fm-3m, 4 atoms in the primitive cell, 16.34 Å³ per atom, 9.64 g/cm³", "Neighbours: Pd has 4 Ti at 2.77 Å, 4 Sn at 2.77 Å and 6 Pd at 3.20 Å. Ti has 8 Pd at 2.77 Å and 6 Sn at 3.20 Å. Sn has 8 Pd at 2.77 Å and 6 Ti at 3.20 Å.", "Formation energy: −0.632 eV per atom, from fcc Pd (space group Fm-3m, ferromagnetic in r²SCAN+rVV10, unlike the real metal; the moments lower it by about 10 meV per atom), ω-Ti (space group P6/mmm, lower in r²SCAN+rVV10 than its usual form) and grey Sn (space group Fd-3m).", "Magnetism: no moments. No lower state came from starting with parallel or opposed spins.", "Band gap (r²SCAN+rVV10): none, so it is a metal. The density of states at the Fermi level, averaged over about 0.1 eV, is 0.57 per eV per atom.", "In r²SCAN+rVV10 it is a metal with spin–orbit coupling and without it. The coupling hardly changes the density of states at the Fermi level.", "In r²SCAN+rVV10 the coupling raises the formation energy by 0.004 eV per atom, to −0.628."]}, "run_times": {"this_calculation": ["r²SCAN+rVV10 single point, 7 runs: from 3 s (4 atoms, 8×8×8 k-mesh, light settings) to 22 s (8 atoms, 256 k-points, spin-polarised, light settings) on 4 vCPUs, summing to 50 s.", "r²SCAN+rVV10 relaxation (4 atoms, 8×8×8 k-mesh, 5 steps): 4 s on 4 vCPUs (AMD EPYC).", "r²SCAN+rVV10 relaxation (4 atoms, 15×15×15 k-mesh, 3 steps): 5 s on 16 vCPUs (AMD EPYC).", "r²SCAN+rVV10 single point with band energies (4 atoms, 9×9×9 k-mesh, bands at 132 k-points): 14 s on 4 vCPUs (Intel Xeon).", "r²SCAN+rVV10 single point with density of states (4 atoms, 13×13×13 k-mesh): 7 s on 4 vCPUs (AMD EPYC).", "r²SCAN+rVV10+SOC single point with density of states (4 atoms, 13×13×13 k-mesh): 9 s on 16 vCPUs (AMD EPYC).", "Together these used 8.7 vCPU-minutes."]}}